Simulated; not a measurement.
{"formula": "Sc3TiCo2", "space_group": "Cmcm", "property": "electric field gradients and quadrupole couplings", "method": {"name": "r²SCAN", "program": "dft", "known_error": "In our tests on 74 crystals, none a known magnet or with a U, 83 quadrupole couplings lay typically 10% from the measured ones, but small ones can be far off, and in four salts with nearly degenerate d orbitals Fe's Mössbauer splittings were mostly 1.6 to 3 times too large."}, "notes": ["The gradients are for atoms at rest. Vzz is the tensor's principal value of largest size. A coupling is the size of eQVzz/h, for the isotope's tabulated quadrupole moment Q (Stone, IAEA, INDC(NDS)-0833, 2021). A site's number counts its element's sites in the structure's order.", "The gradients are those of the magnetic state, whose order, uneven filling of the orbitals or slight distortion can give a site a gradient or an asymmetry that the structure's symmetry forbids. Where it makes a site's atoms differ, the largest is given. An NQR line leaves out the hyperfine field of that order, which would split it.", "The remaining notes are on the crystal's structure and ground state.", "r²SCAN puts the magnetic metals Cr, Fe and Co too low in energy beside many of their compounds, so one that has been made can seem unstable, most of all where that element is among its competing phases.", "r²SCAN can give a metal moments that are too large, or that the real one lacks, and can choose the wrong order."], "caution": "Some of these results are doubtful; see the notes after them.", "values": {"sites": {"Sc1": {"Vzz_1e21_V_per_m2": 3.07, "asymmetry": 0.71, "Vzz_axis": "along b", "isotope": "45Sc", "quadrupole_coupling_size_MHz": 16.3, "highest_NQR_line_MHz": 3.31}, "Sc2": {"Vzz_1e21_V_per_m2": 4.83, "asymmetry": 0.96, "Vzz_axis": "along a", "isotope": "45Sc", "quadrupole_coupling_size_MHz": 25.7, "highest_NQR_line_MHz": 4.95}, "Ti": {"Vzz_1e21_V_per_m2": 3.95, "asymmetry": 0.49, "isotope": "49Ti", "quadrupole_coupling_size_MHz": 23.6, "highest_NQR_line_MHz": 4.93}, "Co": {"Vzz_1e21_V_per_m2": -4.8, "asymmetry": 0.03, "isotope": "59Co", "quadrupole_coupling_size_MHz": 48.7, "highest_NQR_line_MHz": 10.4}}}, "structure": {"cell": {"a": 8.635, "b": 8.838, "c": 5.549}, "sites": [["Sc", "4c", 0, 0.0809, 0.25], ["Sc", "8g", 0.1799, 0.7529, 0.25], ["Ti", "4c", 0, 0.4391, 0.25], ["Co", "8e", 0.2648, 0, 0]], "relaxed_in": "r²SCAN", "starting_structure": "a calculated one from the Alexandria database"}, "ground_state": {"method": "r²SCAN", "program": "dft", "energy_above_hull_meV_per_atom": 117, "magnetic_order": "ferrimagnetic"}, "notes_on_the_results": {"notes": ["At Ti and Co, a coarser mesh of k-points may change the gradient by up to a quarter, or by 0.04 × 10²¹ V/m² where it is small.", "Where the asymmetry is near 1, Vzz's sign and axis say little."]}, "run_times": {"this_property": ["r²SCAN single point with electric field gradients, 2 runs (12 atoms, spin-polarised): 62 s (448 k-points) and 89 s (896 k-points) on 16 vCPUs (AMD EPYC)."]}}